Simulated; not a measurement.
{"film": "amorphous InGaZnO₄ of low density (4.75 g/cm³)", "defect": "an oxygen vacancy", "method": "Plane-wave PAW DFT in VASP 6.6.1, with the potentials In_d, Ga_d_GW, Zn, O and H, at 450 eV, in a periodic amorphous cell of about 72 metal atoms, made self-consistent at the one k-point (¼, ¼, ¼). Each run begins with a rough one in PBEsol, which in a charged cell gives a BRMIX warning, as it starts from neutral atoms. Every run is a single point at a structure that r²SCAN relaxed in our DFT code, in a cell that a learned potential had quenched. A defect's structure is a minimum from a search about one site. It needn't be the lowest there, nor its charge the stable one. The cell has one defect for about 100 O, and a uniform background cancels any charge. Its O are matched to the perfect film's by the least movement, which also names any vacant site, and a distance from the defect is from the nearest of that site and its H. r²SCAN and LAK are meta-GGAs, and HSE06 is a screened hybrid. A shift is a core electron's binding energy, as XPS sees it, less its element's mean in the perfect cell. An initial-state shift has no hole, and is that of the depth of r²SCAN's 1s level, for the metals too. A shift with the hole comes from the cost in total energy of taking an electron from one atom's O 1s, In 3d, Ga 2p or Zn 2p shell and out of the cell, while the valence electrons relax, without spin, and the atoms and the other core electrons are held. That cost less the 1s level's depth is set against its mean over eight O, or two atoms of that metal, drawn at random from the perfect cell, and the difference is added to the initial-state shift. A defect's cell is aligned with the perfect one on the levels of the half of the atoms that lie furthest from the defect. The atoms described are any hydroxyl's O, the nearest metal to any H on metal and, where electrons are trapped, the nearby metal or pair of metals whose spheres gain most s electrons in r²SCAN. Beside an H, those must also match the metals that hold the electrons in our DFT code. If that leaves no O or no metal, the most changed one is added, which is that within 4 Å whose 1s level the defect moves most, up or down. In, Ga and Zn count as bonded to O within 2.65, 2.35 and 2.5 Å, and to H within 2.45, 2.2 and 2.25, and H to O within 1.3.", "film's_making": "The film is modelled by 8 cubic, periodic and stoichiometric cells of 168 atoms, with no surface and no hydrogen of their own. A learned potential cooled each from a melt, at 10 K/ps from 1,900 to 700 K, in a swollen box that it then released, which left it less dense, with wider voids. r²SCAN relaxed the cells to zero pressure, though a cube keeps a shear stress of about 1 GPa, and aged them: it put a vacancy (neutral, and +2) or a proton at each O, or a hydride beside each metal atom, relaxed, undid that and relaxed again, and kept any form that was over 0.04 eV lower with no O–O or metal–metal bond. A wider search can still find lower ones. A sputtered or ALD film isn't made so, and its structure may differ.", "known_errors": "An initial-state shift can have the wrong sign beside a defect: in our first 450 or so defects, r²SCAN's hole added 0.4 to 1.0 eV at a hydroxyl, and took 0.3 to 1.0 eV from a metal with trapped electrons, 0.2 ± 0.1 from a hydride's metal and 0.1 ± 0.2 from an O beside a vacancy. Beside a charged defect that was alone, with no free carriers, the shifts would be roughly 0.2 eV higher for each positive charge and lower for each negative one, which can be 100% of them, and that isn't added. The few drawn atoms leave the zero of the shifts with a hole unsure by about 0.04 eV, or 8% of a shift of 0.5 eV. In five defects' cells, a cutoff of 600 eV or four k-points moved r²SCAN's shifts by at most 0.01 eV, or 2% of their mean size. Between gases, such shifts were within about 5% of those of PySCF with all electrons, though each metal had only two or three gases. No larger cell was tried, and no second code has repeated a film.", "lab_check": "Against hydroxyls' measured O 1s shifts in eight crystalline hydroxides and oxyhydroxides, r²SCAN's were 14% (0.16 eV) off on average, mostly too small, which passes our bar of 25%. LAK's and HSE06's were 12% off. In amorphous InGaZnO₄, ZnGa₂O₄ and ZnAl₂O₄, seven separations of O 1s from a metal's line, less the same in that metal's own oxide, were 92% (0.23 eV) off in r²SCAN, which misses that bar, though the sources themselves scatter by 0.1 to 0.3 eV. The shifts of metal–metal bonds in GaSe and InSe had the right sign and were 33% too small, but are too few for a test. No shift at a vacancy or a hydride was checked.", "series": "XPS shifts: oxygen vacancies in amorphous InGaZnO₄ of low density (4.75 g/cm³)", "cell": {"name": "cell 3, site 119", "atoms_with_no_defect": "In24 Ga24 Zn24 O96", "side_Å": 13.65, "film's_density_g/cm³": 4.75}, "charge": "0", "metals_about_the_vacant_site_in_the_perfect_film": "InZn3", "atoms_within_4_Å_of_the_defect_or_described_below,_by_their_numbers_in_this_cell,_xyz_in_Å": "the vacant site: 0.00 0.00 0.00; Zn 69: -0.19 0.91 -1.29; In 8: 0.36 -1.52 -0.33; Zn 55: -1.42 1.32 1.16; O 90: 1.68 1.24 -1.53; O 163: -0.15 1.19 2.51; O 118: 0.83 -1.87 1.89; O 85: -1.35 2.37 -0.59; Zn 59: 2.97 0.45 -0.21; O 144: -1.66 -2.47 0.55; Zn 70: 1.28 -0.14 2.79; O 78: 2.57 -1.47 -0.86; O 75: -3.17 0.73 0.65; O 76: -0.85 0.92 -3.13; O 138: 2.91 0.44 1.68; Zn 63: -1.04 -2.42 2.36; O 115: 0.01 -3.41 -1.54; Zn 54: -0.76 -0.86 -3.67; In 17: 2.50 -0.28 -2.92", "about_this_form": ["The film doesn't go back once this defect is undone, so its changes include a lasting rearrangement."], "atoms": [{"line": "O 1s of atom 85", "is": "the most changed O within 4 Å", "neighbours_(and_how_many_O_each_metal_has)": "Zn at 1.99 Å (3 O), Zn at 2.05 Å (3 O), In at 2.16 Å (5 O), In at 2.17 Å (5 O)", "from_the_defect_Å": 2.8, "in_the_perfect_film": "Zn at 1.96 Å (4 O), In at 2.11 Å (5 O), In at 2.13 Å (5 O), Zn at 2.32 Å (4 O)", "moved_from_there_Å": 0.17, "initial-state_shift_in_r²SCAN_eV": 0.44, "of_which_the_change_from_the_perfect_film_eV": 0.46, "shift_with_the_hole_eV": {"r²SCAN": 0.1, "LAK": 0.09, "HSE06": 0.13}}, {"line": "In 3d of atom 8", "is": "a metal with a share of the trapped electrons", "neighbours": "O at 2.27, 2.27, 2.29 and 2.40 Å; nearest metal Zn at 2.68 Å", "from_the_defect_Å": 1.6, "in_the_perfect_film": "O at 2.06, 2.16, 2.16, 2.31, 2.34 and 2.36 Å; nearest metal Zn at 3.03 Å", "moved_from_there_Å": 0.47, "s_electrons_gained_in_r²SCAN": 0.2, "initial-state_shift_in_r²SCAN_eV": 0.44, "of_which_the_change_from_the_perfect_film_eV": 0.15, "shift_with_the_hole_eV": {"r²SCAN": -0.17, "LAK": -0.1, "HSE06": -0.24}}, {"line": "Zn 2p of atom 69", "is": "a metal with a share of the trapped electrons", "neighbours": "O at 1.92, 1.95 and 1.99 Å; nearest metal In at 2.68 Å", "from_the_defect_Å": 1.59, "in_the_perfect_film": "O at 1.90, 1.93, 1.96 and 2.00 Å; nearest metal Zn at 2.89 Å", "moved_from_there_Å": 0.43, "s_electrons_gained_in_r²SCAN": 0.04, "initial-state_shift_in_r²SCAN_eV": 0.48, "of_which_the_change_from_the_perfect_film_eV": 0.89, "shift_with_the_hole_eV": {"r²SCAN": -0.34, "LAK": -0.39, "HSE06": -0.39}}], "other_atoms_within_4_Å": {"columns": "the atom (and its neighbours), its distance from the defect in Å, its initial-state shift in r²SCAN, and the change in that from the perfect film, in eV", "rows": ["Zn 55 (3 O, was 4 O) 2.26 1.05 0.83", "O 90 (In2Zn2) 2.59 -0.24 -0.03", "O 163 (GaZn2) 2.78 0.12 0.34", "O 118 (In2Zn2) 2.78 0.18 0.07", "Zn 59 (4 O) 3.02 0.32 -0.31", "O 144 (In2GaZn) 3.03 0.14 -0.20", "Zn 70 (4 O) 3.08 -0.02 0.00", "O 78 (In2GaZn) 3.09 0.10 -0.03", "O 75 (InGaZn) 3.31 0.24 0.13", "O 76 (GaZn2) 3.37 -0.11 0.02", "O 138 (Zn4) 3.39 0.07 0.04", "Zn 63 (4 O) 3.54 -0.26 -0.07", "O 115 (InGaZn) 3.74 0.15 -0.33", "Zn 54 (3 O, was 4 O) 3.85 0.04 0.18", "In 17 (6 O, was 5 O) 3.86 0.20 0.03"]}, "initial-state_shifts_in_r²SCAN_of_the_cell's_95_O": {"mean_change_from_the_perfect_film_of_the_10_within_4_Å_eV": 0.05, "greatest_eV": {"here": 0.82, "at_the_same_sites_in_the_perfect_film": 0.85}, "number_over_+0.8_eV": {"here": 1, "at_the_same_sites_in_the_perfect_film": 1}}, "mean_seconds_for_one_hole_on_16_vCPUs,_with_the_last_two_starting_from_r²SCAN's_orbitals": {"the start in PBEsol": 285, "r²SCAN": 489, "LAK": 607, "HSE06": 2659}, "run_times": ["r²SCAN ground state, with core levels and field gradients, in VASP, 2 runs (167 to 168 atoms): 928 to 1,602 s each on 16 vCPUs (AMD EPYC, Intel Xeon).", "single points with a core hole in r²SCAN, then LAK, then HSE06, in VASP, 3 runs (167 atoms): 3,692 to 4,576 s each on 16 vCPUs (AMD EPYC, Intel Xeon).", "LAK ground state, with core levels and field gradients, in VASP (167 atoms): 959 s on 16 vCPUs (Intel Xeon).", "HSE06 ground state, with core levels and field gradients, in VASP (167 atoms): 3,393 s on 16 vCPUs (Intel Xeon)."]}